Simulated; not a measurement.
{"formula": "NaSr3FeO6", "space_group": "R-3c", "property": "effective masses", "method": {"name": "r²SCAN+U without spin–orbit coupling or phonons, as the bare bands' conductivity masses, averaged over each edge's carriers at 300 K", "program": "The DFT code and BoltzTraP2 26.3.1"}, "notes": ["A carrier's mass is the harmonic mean over directions.", "The distance to the next band is the least at one k-point, among the states within 0.1 eV of the edge.", "The moments are held in their order, which a real crystal may have lost at 300 K. Another order, even of nearly the same energy, can halve or double a heavy mass.", "These masses can depend strongly on the U, and with the same U two codes differed by a quarter in one of our tests. Real carriers in such a crystal may hop as small polarons, which are left out.", "Coordinates of k are in the reciprocal axes of the conventional cell.", "The remaining notes are on the crystal's structure and ground state.", "In our tests on oxides, the gap in r²SCAN with a U missed measured ones by 0.5 eV on average, and was about as often too wide as too narrow.", "r²SCAN+U can choose the wrong magnetic order, or give one to a crystal that really has none."], "caution": "Some of these results are doubtful; see the notes after them.", "values": {"electron_mass_mₑ": 5.7, "electron_masses_by_direction_mₑ": {"in the ab plane": 5.8, "along c": 5.4}, "electron_density_of_states_mass_mₑ": 11, "effective_density_of_conduction_states_at_300_K_per_cm3": 9.2e+20, "conduction_bottom_at": "Γ", "distance_to_the_next_conduction_band_of_its_spin_eV": 0.0, "hole_mass_mₑ": 3.6, "hole_masses_by_direction_mₑ": {"in the ab plane": 3.9, "along c": 3.1}, "hole_density_of_states_mass_mₑ": 7.2, "effective_density_of_valence_states_at_300_K_per_cm3": 4.8e+20, "valence_top_at": "zone-boundary point k = (0.5, 0.5, 0)", "distance_to_the_next_valence_band_of_its_spin_eV": 0.0}, "structure": {"cell": {"a": 9.488, "c": 11.412}, "sites": [["Na", "6a", 0, 0, 0.25], ["Sr", "18e", 0.3599, 0, 0.25], ["Fe", "6b", 0, 0, 0], ["O", "36f", 0.0202, 0.1721, 0.4034]], "relaxed_in": "r²SCAN+U (U = 2.5 eV on Fe)", "starting_structure": "a guess, made by putting other elements into another crystal's structure, and relaxing or resizing it with learned potentials"}, "ground_state": {"method": "r²SCAN+U", "program": "dft", "energy_above_hull_meV_per_atom": 0, "magnetic_order": "antiferromagnetic"}, "notes_on_the_results": {"notes": ["Two bands of one spin meet at the conduction bottom, to within 5 meV.", "The gap of these bands, 1.54 eV, is well under HSE06's, 2.66, but HSE06 can overstate the gaps of such compounds, so either may be the nearer."], "on_the_method": {"known_error": "We have no test on magnets or on bands as narrow as its electrons' and holes', whose masses depend strongly on the functional and the U, and whose real carriers often hop as small polarons."}}, "run_times": {"this_property": ["r²SCAN+U single point with band energies, 6 runs (22 atoms, 128 k-points, spin-polarised): from 13 s (bands at 1 k-point) to 60 s (bands at 320 k-points) on 16 vCPUs (AMD EPYC), summing to 3.7 min.", "BoltzTraP2, band interpolation and Boltzmann transport (22 atoms, 18 bands, 533 irreducible k-points): 10 s on 4 vCPUs (AMD EPYC).", "Together these used 59 vCPU-minutes."]}}